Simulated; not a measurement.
{"property": "how strain changes a hop's barrier", "host": "hexagonal La2O3", "formula": "La2O3", "defect": "Y on a site of La paired with a vacancy of La", "symbol": "Y_La–v_La", "method": "Plane-wave PAW DFT, in a supercell of 120 sites with one k-point away from Γ, Gaussian smearing of 0.01 eV and no symmetry, at 0 K and without vibrations, dispersion or spin–orbit coupling. The starts are the lowest form and the highest saddle of the lowest path for long-range travel that a search with elastic bands had found in r²SCAN, without strain and with an older build. That path keeps the vacancy within 5.6 Å of the guest. r²SCAN relaxed the atoms to 0.005 eV/Å without strain, and to 0.01 at each strain of the series. The saddle, to twice those forces, came from a minimum-mode search that tested its curvature and order once but not its ends, and was mostly followed by relaxations across that mode and our own Newton steps along it. HSE06 and PBEsol each moved the atoms again, without strain. Each method has its own lattice and elastic constants, and its cutoff's middle is 570 eV in r²SCAN, 510 eV in HSE06 and 510 eV in PBEsol. Each relaxed cell was searched for lower electronic states. A strained one starts from the unstrained structure and magnetic order, so another form may come lower under strain. Dipoles come from the stress less the perfect supercell's, averaged over the defect's own symmetry. Charged formation energies have Kumagai and Oba's correction, with r²SCAN's static permittivity and its slope in the strain. Their dipoles take the band edge's own slope, in place of the program's estimated offset. A barrier is a plain difference of energies.", "known_error": "This kind missed its check against measurements. The main methods missed five measured migration volumes, all small, by 93% of their mean size on average. Only one was in a host with a gap, germanium, where r²SCAN has the right sign but over twice the size. No saddle's anisotropy was checked. A migration volume can depend on the supercell's size, mostly in oxides and Ge. In r²SCAN a larger supercell changed 13 of 77 migration volumes by over 10% and 0.5 Å³, with a median of 19% among those. Ten of them were among the 32 in oxides, and two among the five in Ge.", "definitions": "Strain and stress are positive in tension. The conventional cell's a lies along x and its b in the plane of x and y, and tensors are listed as xx, yy, zz, yz, xz and xy. The elastic dipole is minus the formation energy's slope in the strain, with the atoms' chemical potentials fixed. The relaxation volume is that energy's slope in the pressure, where 1 Å³ is 6.24 meV/GPa. It's the crystal's change of volume at a fixed number of sites. An atom's listed neighbours are only its nearest, and may leave out bonds that are over about a tenth longer. So these volumes and the series leave out the new site that a vacancy's atom may take elsewhere, which its formation volume and enthalpy would include. A charged defect's values depend on where its electrons go, and have the Fermi level tied to the valence band's top unless they name the conduction band. Where a strain splits either edge, dipoles and slopes take its mean. In this host two valleys of the valence band's top are nearly level, so its slope is a blend of theirs. The barrier is the saddle's energy over the lowest form's, which needn't lie beside it, and leaves out the defect's formation. The migration dipole is the saddle's less the mean over the lowest form's orientations, and a positive migration volume means that pressure raises the barrier. Under biaxial strain the crystal is a film on the named plane with a free face, and under uniaxial stress a bar along the named direction with free sides, both by linear elasticity. Slopes are for the printed orientation under each equivalent plane or direction. The series takes at each sign the one that lowers the energy most, as if the defect could turn, and does so for the form and the saddle separately, so it gives the easiest copy of this hop, which needn't be enough for long-range travel. The barrier's slopes hold only while a strain splits the lowest form's orientations by less than kT.", "notes": ["Another form lay within 0.15 eV of the lowest, and could fall below it under strain.", "This charge needn't be the stable one at a given Fermi level.", "The series changes the barrier by more than the margin at which the search met another saddle on this path and another path's top. No such rival was strained, so at the larger strains this needn't be the barrier to travel.", "Without strain, one such path runs only within one plane, or any equivalent one, and the search found none as low that spreads further.", "In r²SCAN the correction for the charge's images gives +4 Å³ of the relaxation volume of the lowest form, which is less sure for that.", "The test that the saddle is of first order didn't settle.", "In r²SCAN the correction for the charge's images gives +4 Å³ of the relaxation volume of the saddle, which is less sure for that.", "At a biaxial strain of -2% in r²SCAN, the saddle may have changed its form, as an atom moved 0.34 Å."], "host_crystal": {"space_group": "P-3m1", "a_b_c_Å": {"r²SCAN": [3.935, 3.935, 6.127], "HSE06": [3.919, 3.919, 6.139], "PBEsol": [3.906, 3.906, 6.041]}, "volume_per_atom_Å3": {"r²SCAN": 16.43, "HSE06": 16.33, "PBEsol": 15.97}, "bulk_modulus_GPa": {"r²SCAN": 116, "HSE06": 117, "PBEsol": 117}, "elastic_constants_in_r²SCAN_GPa": {"C11": 212, "C12": 127, "C13": 85, "C14": 31, "C24": -31, "C33": 134, "C44": 64, "C56": 31, "C66": 43}, "band_gap_eV": {"r²SCAN": 4.23, "HSE06": 5.28, "PBEsol": 3.77}, "gap_under_pressure_meV_per_GPa": {"r²SCAN": 1.8, "HSE06": 5.2, "PBEsol": 2.1}}, "lowest_form": {"charge": -3, "net_spin_μB": 0, "structure_in_r²SCAN": {"point_group_within_0.1_Å": "1", "in_words": "One Y has 5 O at 2.23 to 2.41 Å and 2 O at 2.62 to 2.73 Å, and lies on a site of La, which in the perfect crystal has 7 neighbours at a mean 2.53 Å. A site of La, which in the perfect crystal has 7 neighbours at a mean 2.53 Å, is empty, with 3 O at 2.51 to 2.55 Å, 3 O at 3.02 to 3.06 Å and 1 O at 3.38 Å from its middle. The host's other largest moves are O by 0.93 Å, O by 0.46 Å, O by 0.35 Å and O by 0.34 Å.", "nearest_atoms_Å": ["Y -1.98 -1.14 -1.53", "O -1.99 1.01 -0.94", "O -0.12 -2.25 -0.96", "O -3.87 -2.26 -0.94", "O -1.99 -1.16 0.81", "O -0.38 -0.23 -3.09", "O 4.05 2.35 0.76", "O -0.13 2.33 0.76", "O 1.95 -1.29 0.75", "O -3.85 -0.09 -3.04", "O -1.99 -3.38 -3.11", "O 4.18 -0.16 3.15", "O -0.25 -0.19 3.15", "O 1.98 3.75 3.15", "O 1.95 1.13 -1.85"]}, "Bader_charges_and_volumes_in_r²SCAN": "Y +2.19 e and 13.0 Å³; the perfect host's La +2.09 e and 18.8 Å³; the perfect host's O -1.39 e and 14.8 Å³", "elastic_dipole_eV": {"r²SCAN": [6.7, 6.4, -1.0, -0.1, -0.4, 0.6], "HSE06": [6.7, 6.6, 2.3, -0.2, -0.5, 0.7], "PBEsol": [3.8, 3.2, 2.1, -0.2, -0.3, 0.5]}, "relaxation_volume_Å3": {"r²SCAN": 2.4, "HSE06": 5.4, "PBEsol": 3.6}, "relaxation_volume_with_the_Fermi_level_at_the_conduction_band_Å3": {"r²SCAN": 1.5, "HSE06": 2.9, "PBEsol": 2.6}}, "saddle": {"charge": -3, "net_spin_μB": 0, "structure_in_r²SCAN": {"point_group_within_0.1_Å": "2", "in_words": "One Y lies between the sites, with 4 O at 2.17 to 2.24 Å. One O has 1 Y at 2.17 Å and 3 La at 2.34 to 2.54 Å, and lies 0.94 Å from a site of O, which in the perfect crystal has 4 neighbours at a mean 2.39 Å. A site of La, which in the perfect crystal has 7 neighbours at a mean 2.53 Å, is empty, with 1 O at 2.06 Å, 2 O at 2.26 to 2.28 Å, 3 O at 3.00 to 3.10 Å and 1 O at 3.38 Å from its middle. A site of La, which in the perfect crystal has 7 neighbours at a mean 2.53 Å, is empty, with 1 O at 2.06 Å, 2 O at 2.26 to 2.29 Å, 3 O at 3.00 to 3.10 Å and 1 O at 3.39 Å from its middle. The host's other largest moves are O by 0.94 Å, O by 0.78 Å, O by 0.77 Å and O by 0.44 Å.", "nearest_atoms_Å": ["O 0.09 0.85 -1.37", "Y -0.21 -0.28 0.46", "O -1.62 1.39 0.96", "O -1.62 -1.95 -0.04", "O 0.09 -1.41 2.29", "O 1.90 1.81 1.11", "O 1.90 -2.37 -0.19", "La 2.11 2.03 -1.22", "La -1.99 2.03 -1.31", "La 0.08 0.75 -3.91", "O 2.42 -0.33 -2.79", "O 0.01 3.44 3.54", "O -2.29 -0.31 -2.77", "O 0.01 -4.00 -2.62", "O -2.29 -0.25 3.69", "O 2.42 -0.23 3.71"]}, "Bader_charges_and_volumes_in_r²SCAN": "Y +2.19 e and 14.9 Å³; O -1.40 e and 15.1 Å³", "elastic_dipole_eV": {"r²SCAN": [7.5, 6.2, 7.1, -2.9, 0.0, 0.0], "HSE06": [9.3, 8.5, 10.3, -2.5, 0.0, 0.0], "PBEsol": [4.6, 3.9, 10.7, -2.9, 0.0, 0.0]}, "relaxation_volume_Å3": {"r²SCAN": 9.7, "HSE06": 13.4, "PBEsol": 11.6}, "relaxation_volume_with_the_Fermi_level_at_the_conduction_band_Å3": {"r²SCAN": 8.8, "HSE06": 10.9, "PBEsol": 10.6}}, "hop": {"largest_moves_between_its_ends": "Y by (0.0, 2.5, 2.9) Å, O by (0.0, 0.3, 1.0) Å and O by (0.0, 0.3, 1.0) Å", "barrier_eV": {"r²SCAN": 1.92, "HSE06": 1.89, "PBEsol": 1.96}, "migration_dipole_eV": {"r²SCAN": [0.9, -0.3, 8.2, -2.9, 0.0, 0.0], "HSE06": [2.7, 1.9, 8.1, -2.5, 0.0, 0.0], "PBEsol": [1.1, 0.4, 8.7, -2.9, 0.0, 0.0]}, "migration_volume_Å3": {"r²SCAN": 7.4, "HSE06": 8.0, "PBEsol": 8.1}, "slopes_of_the_barrier": {"meV_per_%_of_biaxial_strain": {"(0 0 1)": {"r²SCAN": 98, "HSE06": 51, "PBEsol": 97}}, "meV_per_%_of_strain_under_uniaxial_stress": {"[1 0 0]": {"r²SCAN": -14, "HSE06": -21, "PBEsol": -8}, "[1 1 0], [0 1 0]": {"r²SCAN": 35, "HSE06": 23, "PBEsol": 33}}}, "classical_rates_with_an_assumed_prefactor_of_1e13_per_s": {"at_400_°C": {"log10_of_hops_per_s": {"r²SCAN": -1.4, "HSE06": -1.1, "PBEsol": -1.6}, "factor_at_1_GPa_of_pressure": {"r²SCAN": 0.45, "HSE06": 0.42, "PBEsol": 0.42}, "range_of_the_methods_in_decades": 0.5}}}, "agreement_of_the_methods": "Each of the defect's volumes and slopes has 3 methods. Of the 8 that aren't close to zero, they agree on every sign, and their range is a median 41% of the largest size.", "series_in_r²SCAN": {"hydrostatic_pressure": {"volume_change_%": [-1.5, 0.0, 1.5], "pressure_GPa": [1.79, 0.0, -1.68], "lowest_form": {"mean_distance_from_Y_to_its_5_nearest_O_Å": [2.294, 2.299, 2.304], "mean_distance_from_an_empty_site_of_La_to_its_neighbours_Å": [2.842, 2.877, 2.911]}, "saddle": {"mean_distance_from_Y_to_its_4_nearest_O_Å": [2.21, 2.21, 2.21], "mean_distance_from_an_empty_site_of_La_to_its_neighbours_less_any_that_has_left_its_site_Å": [2.715, 2.74, 2.765]}, "barrier_eV": [1.999, 1.921, 1.838]}, "biaxial_strain_on_(0 0 1)": {"strain_%": [-2.0, -1.0, 0.0, 1.0, 2.0], "stress_GPa": [-5.02, -2.41, 0.0, 2.2, 4.2], "volume_change_per_unit_strain": 0.73, "lowest_form": {"mean_distance_from_Y_to_its_5_nearest_O_Å": [2.292, 2.295, 2.299, 2.305, 2.312], "mean_distance_from_an_empty_site_of_La_to_its_neighbours_Å": [2.841, 2.859, 2.877, 2.895, 2.915]}, "saddle": {"mean_distance_from_Y_to_its_4_nearest_O_Å": [2.324, 2.261, 2.21, 2.193, 2.185], "mean_distance_from_an_empty_site_of_La_to_its_neighbours_less_any_that_has_left_its_site_Å": [2.702, 2.716, 2.74, 2.76, 2.779]}, "barrier_eV": [1.489, 1.761, 1.921, 1.969, 1.936]}, "uniaxial_stress_along_[1 0 0]_unless_another_is_named": {"strain_%": [-1.0, 0.0, 1.0], "stress_GPa": [-0.89, 0.0, 0.87], "volume_change_per_unit_strain": 0.14, "lowest_form": {"direction": ["[0 1 0]", null, "[1 1 0]"], "mean_distance_from_Y_to_its_5_nearest_O_Å": [2.3, 2.299, 2.299], "mean_distance_from_an_empty_site_of_La_to_its_neighbours_Å": [2.874, 2.877, 2.882]}, "saddle": {"direction": ["[1 1 0]", null, "[1 0 0]"], "mean_distance_from_Y_to_its_4_nearest_O_Å": [2.223, 2.21, 2.208], "mean_distance_from_an_empty_site_of_La_to_its_neighbours_less_any_that_has_left_its_site_Å": [2.738, 2.74, 2.75]}, "barrier_eV": [1.869, 1.921, 1.914]}}, "run_times": ["r²SCAN relaxation and search for lower states of the perfect supercell, in the DFT code (120 atoms): 177 s on 8 vCPUs (AMD EPYC).", "r²SCAN relaxation and search for lower states, in the DFT code (119 atoms): 225 s on 8 vCPUs (AMD EPYC).", "r²SCAN relaxations and searches for lower states under strain of the perfect supercell, in the DFT code, 5 runs (120 atoms): 315 to 698 s each on 8 vCPUs (AMD EPYC).", "r²SCAN relaxations and searches for lower states under strain, in the DFT code (119 atoms): 4,881 s on 8 vCPUs (Intel Xeon).", "r²SCAN saddle search and search for lower states, in the DFT code (119 atoms): 983 s on 8 vCPUs (AMD EPYC).", "r²SCAN saddle searches and searches for lower states under strain, in the DFT code (119 atoms): 4,317 s on 8 vCPUs (AMD EPYC).", "HSE06 relaxation and search for lower states of the perfect supercell, in the DFT code (120 atoms): 48 s on one H200.", "HSE06 relaxation and search for lower states, in the DFT code (119 atoms): 1,792 s on 16 vCPUs (AMD EPYC 9755).", "HSE06 saddle search and search for lower states, in the DFT code (119 atoms): 1,495 s on 16 vCPUs (AMD EPYC 9755).", "PBEsol relaxation and search for lower states of the perfect supercell, in the DFT code (120 atoms): 154 s on 8 vCPUs (AMD EPYC).", "PBEsol relaxation and search for lower states, in the DFT code (119 atoms): 136 s on 8 vCPUs (AMD EPYC).", "PBEsol saddle search and search for lower states, in the DFT code (119 atoms): 521 s on 8 vCPUs (Intel Xeon)."]}